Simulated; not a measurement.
{"formula": "Lu2MgS4", "space_group": "Fd-3m", "property": "dielectric response", "method": {"name": "r²SCAN perturbation theory, at 0 K", "program": "dft", "known_error": "In our tests against measurements, in r²SCAN, electronic permittivities of main-group and closed-shell compounds were typically 4% too high (65 crystals), and static ones under 20 were 4% off (85, mostly measured at room temperature)."}, "notes": ["The indices and the reflectance, at normal incidence, hold well below the gap and above the vibrations, and the polarisability is by Clausius and Mossotti's relation.", "Tensors have x along a and y in the plane of a and b, and a Born tensor is that of the atom at its site's listed position, with a row for each direction of the field.", "The listed frequencies are harmonic, at Γ and transverse, with each degenerate set given once. Stability away from Γ wasn't calculated.", "The remaining notes are on the crystal's structure and ground state.", "The gap in r²SCAN is typically 20 to 30% too narrow, by our tests."], "caution": "The crystal's structure or ground state is in some doubt; see the notes after the results.", "values": {"static_permittivity": 11.6, "electronic_permittivity": 5.03, "ionic_permittivity": 6.61, "refractive_index": 2.24, "principal_refractive_indices": [2.243, 2.243, 2.243], "birefringence": 0.0, "reflectance_below_the_gap": 0.147, "electronic_polarisability_Å3_per_formula_unit": 22.5, "static_permittivity_tensor": [[11.6, 0, 0], [0, 11.6, 0], [0, 0, 11.6]], "electronic_permittivity_tensor": [[5.03, 0, 0], [0, 5.03, 0], [0, 0, 5.03]], "born_charges_e": [{"site": "Lu", "mean": 3.46, "tensor": [[3.46, 0.62, 0.62], [0.62, 3.46, 0.62], [0.62, 0.62, 3.46]]}, {"site": "Mg", "mean": 2.4}, {"site": "S", "mean": -2.33, "tensor": [[-2.33, -0.05, -0.05], [-0.05, -2.33, -0.05], [-0.05, -0.05, -2.33]]}], "infrared_active_frequencies_cm-1": [96, 190, 226, 309], "permittivity_that_each_adds": [0.01, 5.16, 0.11, 1.32], "other_optical_frequencies_cm-1": [53, 86, 165, 189, 209, 210, 215, 250, 271, 324, 327, 346], "highest_polar_longitudinal_frequency_cm-1": 369}, "structure": {"origin_choice": 2, "cell": {"a": 10.95}, "sites": [["Lu", "16c", 0, 0, 0], ["Mg", "8b", 0.375, 0.375, 0.375], ["S", "32e", 0.2443, 0.2443, 0.2443]], "relaxed_in": "r²SCAN", "starting_structure": "a measured one from the Crystallography Open Database"}, "ground_state": {"method": "r²SCAN", "program": "dft", "energy_above_hull_meV_per_atom": 0, "magnetic_order": "none"}, "notes_on_the_results": {"notes": ["Of the 6.61 that the ions add to the mean permittivity, 5.16 comes from the vibration at 190 cm⁻¹ (kinetic energy 79% S and 21% Lu) and 1.32 from that at 309 cm⁻¹ (63% S and 36% Mg). The polar vibrations' mean frequency, weighted by what each adds and taken over inverse squares, is 204 cm⁻¹.", "The lowest optical vibration's kinetic energy is 88% Lu and 12% S, and the highest one's 100% S.", "The structure's symmetry forbids piezoelectricity.", "The remaining notes are on the crystal's structure and ground state.", "Learned potentials relaxed some other structures of this formula and put them higher, and DFT didn't calculate them, so one may still be lower."]}, "run_times": {"this_property": ["r²SCAN DFPT Γ-point phonons, permittivity and Born charges with their ground state (14 atoms, 4×4×4 k-mesh, further k-points of its own for the field's response): 48 s on 16 vCPUs (AMD EPYC)."]}}